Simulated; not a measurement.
{"formula": "Mg4TiNb3N8", "space_group": "R-3m", "property": "electric field gradients and quadrupole couplings", "method": {"name": "r²SCAN", "program": "dft", "known_error": "In our tests on 74 crystals, 83 quadrupole couplings of various elements lay typically 10% from the measured ones, and within 25% four times in five, though small ones can be far off."}, "notes": ["The gradients are for atoms at rest. Vzz is the tensor's principal value of largest size. A coupling is the size of eQVzz/h, for the isotope's tabulated quadrupole moment Q (Stone, IAEA, INDC(NDS)-0833, 2021). A site's number counts its element's sites in the structure's order."], "caution": "Some of these results are doubtful; see the notes after them.", "values": {"sites": {"Mg1": {"Vzz_1e21_V_per_m2": -0.01}, "Mg2": {"Vzz_1e21_V_per_m2": 0.14, "asymmetry": 0.79, "isotope": "25Mg", "quadrupole_coupling_size_MHz": 0.66, "highest_NQR_line_MHz": 0.181}, "Ti": {"Vzz_1e21_V_per_m2": -1.68, "asymmetry": 0.0, "isotope": "49Ti", "quadrupole_coupling_size_MHz": 10.0, "highest_NQR_line_MHz": 2.15}, "Nb": {"Vzz_1e21_V_per_m2": -3.01, "asymmetry": 0.41, "Vzz_axis": "at 58° to its shortest bond (to N)", "isotope": "93Nb", "quadrupole_coupling_size_MHz": 23.3, "highest_NQR_line_MHz": 3.83}, "N1": {"Vzz_1e21_V_per_m2": -0.42, "asymmetry": 0.0, "isotope": "14N", "quadrupole_coupling_size_MHz": 0.206, "highest_NQR_line_MHz": 0.154}, "N2": {"Vzz_1e21_V_per_m2": 0.7, "asymmetry": 0.68, "isotope": "14N", "quadrupole_coupling_size_MHz": 0.345, "highest_NQR_line_MHz": 0.317}}}, "structure": {"cell": {"a": 6.092, "c": 15.351}, "sites": [["Mg", "3a", 0, 0, 0], ["Mg", "9e", 0.5, 0, 0], ["Ti", "3b", 0, 0, 0.5], ["Nb", "9d", 0.5, 0, 0.5], ["N", "6c", 0, 0, 0.2486], ["N", "18h", 0.1653, 0.8347, 0.5796]], "relaxed_in": "r²SCAN", "starting_structure": "a calculated one from the Alexandria database"}, "ground_state": {"method": "r²SCAN", "program": "dft", "energy_above_hull_meV_per_atom": 67, "magnetic_order": "none"}, "notes_on_the_results": {"notes": ["By Löwdin's projections, Nb's d orbitals hold 3.69 electrons, and dxy + dx²−y² − (dxz + dyz)/2 − dz² is −0.12, with z along the axis of Vzz. These counts move charge from anions to cations, so they compare only between sites with like neighbours, and to about 0.03 electron. A positive imbalance makes Vzz more positive, but uneven p orbitals, which aren't counted, often outweigh it.", "At Mg1, Mg2, Ti, N1 and N2, a coarser mesh of k-points may change the gradient by up to a quarter, or by 0.04 × 10²¹ V/m² where it is small.", "At Mg1 the asymmetry comes out as 0.00, and 25Mg's coupling and highest NQR line as 0.045 and 0.013 MHz. Only Vzz is given as a value, and it shows only that the gradient is near zero, since in a metal so small a one may be mostly the k-mesh's noise."]}, "run_times": {"this_property": ["r²SCAN single point with electric field gradients (16 atoms, 11×11×11 k-mesh): 13 s on 16 vCPUs (AMD EPYC).", "r²SCAN single point with electric field gradients (16 atoms, 8×8×8 k-mesh): 24 s on 4 vCPUs (AMD EPYC).", "r²SCAN single point (16 atoms, 11×11×11 k-mesh): 18 s on 16 vCPUs (AMD EPYC).", "Together these used 9.9 vCPU-minutes."]}}